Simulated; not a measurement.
{"formula": "TaSi2", "space_group": "I4/mmm", "property": "phonon-limited electrical resistivity", "method": {"name": "Harmonic phonons and their coupling to the electrons by linear response in r²SCAN, without spin–orbit coupling, and then the Boltzmann equation, whose result our own script scales to the converged plasma energy", "program": "dft", "known_error": "In our tests it gave 0.35 to 1.6 times the measured resistivities of 37 compounds, and typically 0.85 times."}, "notes": ["The mesh of phonons stands for a supercell 12 Å wide. The electrons' smearing of 0.4 eV, with which the phonons were calculated, can hide a weak charge-density wave. For the sums over the Fermi surface, the phonons and their coupling were interpolated onto a much denser mesh.", "The resistivity that is given without an axis is the inverse of the conductivity's mean over directions, the mean free path is a mean too, and the plasma energy a root mean square.", "Spin–orbit coupling is left out, which may matter with Ta.", "In our tests on 20 superconductors, λ in r²SCAN was typically 1.5 times the value inferred from experiment."], "caution": "Some of these results are doubtful; see the notes after them.", "structure": {"cell": {"a": 3.267, "c": 8.153}, "sites": [["Ta", "2a", 0, 0, 0], ["Si", "4e", 0, 0, 0.3317]], "relaxed_in": "r²SCAN", "starting_structure": "a calculated one from the Alexandria database"}, "values": {"resistivity_300K_microohm_cm": 9.8, "resistivity_by_axis_300K_microohm_cm": {"a": 8.9, "c": 12}, "resistivity_rise_300K_percent_per_K": 0.4, "resistivity_77K_microohm_cm": 0.94, "resistivity_of_8nm_wire_along_best_of_three_axes_300K_microohm_cm": 26, "current_weighted_mean_free_path_300K_nm": 14, "drude_lifetime_300K_fs": 15, "electronic_thermal_conductivity_by_wiedemann_franz_300K_W_per_m_K": 75, "plasma_energy_eV": 5.9, "plasma_energy_by_axis_eV": {"a": 6.2, "c": 5.0}, "root_mean_square_fermi_speed_1e6_m_per_s": 0.86, "states_of_both_spins_at_fermi_level_per_eV_per_atom": 0.26, "electron_phonon_coupling_lambda": 0.31, "transport_electron_phonon_coupling": 0.32, "phonon_energy_below_which_half_of_the_transport_coupling_lies_meV": 31, "phonon_energy_below_which_half_of_the_resistivity_at_77K_lies_meV": 18}, "measured": ["Measured on TaSi2 (P6222): plasma energy 3.45 eV (optical).", "Measured on TaSi2 (P6222): plasma energy 2.6 eV (Drude fit to optical constants).", "Measured on TaSi2 (P6222): plasma energy 2.7 eV (optical).", "Measured on TaSi2 (P6222): plasma energy 2.6 eV (optical).", "Measured on TaSi2 (hexagonal, P6222): resistivity 46.1 μΩ cm.", "Measured on TaSi2 (CrSi2 type, P6222): resistivity 40.1 μΩ cm (single crystal, in the basal plane, 298 K).", "Measured on TaSi2 (CrSi2 type, P6222): resistivity 20.2 μΩ cm (single crystal, along c, 298 K).", "Measured on TaSi2 (P6222): resistivity 46.1 μΩ cm (293 K).", "Measured on TaSi2 (P6222): resistivity 20.2 μΩ cm (single crystal, along c, 293 K).", "Measured on TaSi2 (P6222): resistivity 46 μΩ cm (silicide on bulk Si)."], "ground_state": {"method": "r²SCAN", "program": "dft", "energy_above_hull_meV_per_atom": 82, "magnetic_order": "none"}, "notes_on_the_results": {"notes": ["In μΩ cm, the resistivity is 1207 times the transport coupling, λ_tr, over the square of the plasma energy in eV, times 0.90 for how fully 300 K excites the phonons, and times 0.98 for the rest: the current favours the states that scatter least, and the bands change within kT of the Fermi level. The rise with temperature and the value at 77 K are by Ziman's formula, which at 77 K lay 10 to 80% above the full Boltzmann equation in our tests.", "The wire is a square one along a, the best of three directions at right angles, whose walls scatter every electron diffusely. Wires in other directions may differ: in our two tests on cubic metals, they gave up to 7% more in NiAl, and about twice as much in ReO₃.", "The mean free path isn't scaled to the converged plasma energy, and its convergence with the mesh for the Fermi surface wasn't checked. With an eighth of the points on the mesh for the Fermi surface, the resistivity comes out within 1%, and the wire's differs by under 1%. The full mesh's density of states is within 3% of the converged one. The phonons' own mesh wasn't refined. At q = (0.5, 0, 0.5) in the reciprocal axes of the cell that is given, where a distortion would double the primitive cell, the phonons are merely interpolated, so an instability there could be missed.", "The remaining notes are on the crystal's structure and ground state.", "The crystal lies 82 meV per atom above another structure of this formula, a measured one (COD 1532207) in space group P6_422."]}, "run_times": {"this_property": ["r²SCAN single point (3 atoms, 200 k-points): 4 s on 4 vCPUs (AMD EPYC).", "r²SCAN relaxation (3 atoms, 864 k-points, 5 steps): 8 s on 4 vCPUs (AMD EPYC).", "r²SCAN relaxation (3 atoms, 4,800 k-points, 4 steps): 6 s on 16 vCPUs (AMD EPYC).", "r²SCAN DFPT electron–phonon coupling with its ground state, Boltzmann resistivity and Eliashberg equations (3 atoms, 864 k-points, 32-point q-mesh, 16,384-point fine k- and q-mesh): 14 min on 16 vCPUs (AMD EPYC).", "Together these used 3.9 vCPU-hours."]}}